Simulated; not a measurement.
{"formula": "Fe5Co", "space_group": "Cmmm", "property": "surface energy and work function", "of": {"face": "(1 3 0)", "termination": "half a plane of Fe2Co, with 3 Fe at 1.42 Å beneath it as cut"}, "method": {"name": "r²SCAN on a slab", "program": "dft", "known_error": "In our r²SCAN tests on four faces of Fe and Ni, work functions were 0.25 to 1.0 eV too low, and Fe's mean surface energy matched measurement; other magnets' are untested."}, "notes": ["The slab was started in the crystal's magnetic order, and no other was tried at the face.", "The surface stress is rough: in our test on one face of a metal, it went from 0.8 to 1.9 N/m with the mesh and the thickness.", "The moments are sizes, for each element's outermost atoms, however deep those lie. Each is within a sphere whose radius is about 0.4 of its atom's shortest bond, so a change in that bond at the face changes the value by that alone.", "The cut leaves half of one plane on each side, and a face that ends in a whole plane can have very different values.", "The cut breaks 53.5 Fe–Fe (2.47 to 2.89 Å) and 24.7 Fe–Co (2.44 to 2.86 Å) bonds per nm², for the two new faces together.", "The slab is bare and stoichiometric. A learned potential (PET-OMat) chose its cut and starting positions, from which r²SCAN relaxed it. A reconstruction may have been missed, and no other thickness was tried.", "The remaining notes are on the crystal's structure and ground state.", "r²SCAN puts the magnetic metals Cr, Fe and Co too low in energy beside many of their compounds, so one that has been made can seem unstable, most of all where that element is among its competing phases.", "r²SCAN can give a metal moments that are too large, or that the real one lacks, and can choose the wrong order."], "structure": {"cell": {"a": 4.028, "b": 12.098, "c": 2.844}, "sites": [["Fe", "2a", 0, 0, 0], ["Fe", "4i", 0, 0.3358, 0], ["Fe", "4j", 0, 0.168, 0.5], ["Co", "2c", 0.5, 0, 0.5]], "relaxed_in": "r²SCAN", "starting_structure": "a calculated one from the Alexandria database", "slab": {"atoms": 48, "thickness_A": 11.4, "surface_cell": {"a": 2.84, "b": 17.1, "gamma": 90.0}}}, "values": {"surface_energy_J_per_m2": 2.71, "work_function_eV": 3.86, "tensile_surface_stress_averaged_over_directions_N_per_m": 2.3, "outer_atoms_move_out_from_slab_middle_A": {"Fe": -0.03, "Co": -0.12}, "moment_within_spheres_of_topmost_atoms_μB": {"Fe": 3.08, "Co": 2.03}, "their_moment_within_spheres_in_the_crystal_μB": {"Fe": 2.74, "Co": 1.92}}, "ground_state": {"method": "r²SCAN", "program": "dft", "energy_above_hull_meV_per_atom": 5, "magnetic_order": "ferromagnetic"}, "notes_on_the_results": {"notes": ["Another cut of this face gives 2.64 J/m², as the mean of its two sides.", "Another cut of this face gives 2.74 J/m², as the mean of its two sides."]}, "run_times": {"this_property": ["The learned potential PET-OMat, first guess at the structure, which DFT may not use (6 atoms): 8 s on 4 vCPUs (Intel Xeon).", "The learned potential PET-OMat, screening and relaxations of candidate slabs, 3 runs (at most 96 atoms): from 34 s (1 face) to 2.3 min (13 faces) on 16 vCPUs, summing to 3.5 min.", "r²SCAN relaxation in a fixed cell (12 atoms, 117 k-points, spin-polarised, cell with vacuum, 4 steps): 77 s on 4 vCPUs (AMD EPYC).", "r²SCAN relaxation in a fixed cell, 4 runs (spin-polarised, cell with vacuum): from 45 s (18 atoms, 78 k-points, 4 steps) to 5.5 min (48 atoms, 39 k-points, 5 steps) on 16 vCPUs, summing to 10 min.", "r²SCAN relaxation in a fixed cell (24 atoms, 65 k-points, spin-polarised, cell with vacuum, 8 steps): 10 s on one H100 GPU.", "r²SCAN single point, 5 runs (spin-polarised): from 73 s (6 atoms, 3,059 k-points) to 13 min (24 atoms, 133 k-points, cell with vacuum) on 4 vCPUs, summing to 19 min.", "r²SCAN single point, 6 runs (spin-polarised): from 40 s (6 atoms, 2,907 k-points) to 7.3 min (48 atoms, 76 k-points, cell with vacuum) on 16 vCPUs, summing to 17 min.", "Together these used 9.6 vCPU-hours and 10 s of an H100.", "These runs were for 6 cuts of its faces together."]}}